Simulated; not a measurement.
{"formula": "Ta3InB2", "space_group": "P6_3/mmc", "property": "optical response and colour of a metal", "method": {"name": "r²SCAN", "program": "dft", "known_error": "In our tests on 21 metals, its reflectance near 633 nm missed the measured one by 4 percentage points in the median, but by 19 to 28 in copper, TiN and AuAl₂, and in an earlier test by 38 in VN."}, "notes": ["The spectrum is that of independent particles, without local fields or spin–orbit coupling. The free electrons' damping isn't calculated, but taken as 0.1 eV. The transitions between bands are smeared by 0.1 eV, and their lifetimes, which would smooth peaks and dips, are left out.", "A reflectance is a flat surface's at normal incidence, and the colour is that of its mirror reflection in daylight. They and ε are means over polarisations. The film is free-standing and has that mean ε, and the sunlight is AM1.5G. The sphere is far smaller than the wavelength, and a value for a range is a mean over photon energy.", "The lowest plasmon is taken as the first energy at which ε₁ rises through zero with an ε₂ under 2, or under 5 if that zero is sharp. The strongest peak of energy loss can lie far higher. Over 8 eV ε₁ often grazes zero, so the plasmon can be many eV wide, and another zero could have counted. Its energy hasn't been tested against measurement."], "structure": {"cell": {"a": 3.266, "c": 19.427}, "sites": [["Ta", "2a", 0, 0, 0], ["Ta", "4f", "1/3", "2/3", 0.1276], ["In", "2b", 0, 0, 0.25], ["B", "4f", "1/3", "2/3", 0.5689]], "relaxed_in": "r²SCAN", "starting_structure": "a calculated one from the Open Quantum Materials Database"}, "values": {"unscreened_plasma_energy_of_free_electrons_eV": 3.11, "least_unscreened_plasma_energy_over_polarisations_eV": 2.94, "polarisation_of_plasmon_and_onset": "none, as they are those of the mean ε", "lowest_plasmon_eV": 20.03, "interband_onset_eV": null, "reflectance_percent": {"450 nm": 45, "550 nm": 47, "633 nm": 52, "650 nm": 53}, "permittivity_at_633_nm": {"ε1": 3.5, "ε2": 22}, "interband_ε2": {"0.5 eV": 47, "0.75 eV": 32, "1 eV": 24, "1.25 eV": 19, "1.5 eV": 24, "2 eV": 20, "3 eV": 17, "5 eV": 12}, "colour_CIELAB": {"L*": 75, "a*": 3, "b*": 3, "C*": 4}, "sunlight_absorbed_by_an_opaque_piece_percent": 48, "daylight_through_a_10_nm_film_percent": 25, "width_of_hyperbolic_range_eV": 0.0, "absorption_of_a_small_sphere_in_water_um2_per_um3": {"400 to 700 nm": 12, "700 to 1350 nm": 4.6}, "mean_interband_ε2_from_800_to_2500_nm": 28}, "ground_state": {"method": "r²SCAN", "program": "dft", "energy_above_hull_meV_per_atom": 73, "magnetic_order": "none"}, "notes_on_the_results": {"notes": ["The free electrons' plasma energy is 3.11 eV (3.2 across c and 2.9 along c). The mean ε₁ first rises through zero at 0.80 eV, but with an ε₂ of 32 that is too damped to count as a plasmon. The lowest zero that is sharp, or has little loss, is the plasmon at 20.03 eV.", "Up to 8 eV, the mean ε₂ of the transitions between bands has a local peak of 26 at 1.6 eV. It is already over 1 at 0.3 eV, the lowest energy that is looked at, so no onset is given. A clear window, in which it stays under 1 just above the plasmon, is looked for only where the plasmon lies under 5 eV.", "At 633 nm, depending on the polarisation, it reflects 52% across c and 54% along c, a contrast of 2 points.", "The absorption of a small sphere of it in water has no strong, clear peak between 0.5 and 5 eV, but rises to 45 μm² per μm³ by 5 eV. The sphere's plasmon needs ε₁ near −3.5 and a small ε₂.", "From 0.49 eV to 1.05 eV, ε₁ is negative for one polarisation and positive for another, and that is the widest of several such stretches. But to count as hyperbolic it has to be larger in size than ε₂ in both, and no such range is 0.05 eV wide. Within that stretch it comes nearest at 0.64 eV, where ε is −12 + 49i across c and 8.4 + 30i along c."]}, "run_times": {"this_property": ["r²SCAN single point with independent-particle optics (12 atoms, 507 k-points, 144 bands, k·p interpolation between the k-points): 84 s on 4 vCPUs (Intel Xeon)."]}}